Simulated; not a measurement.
{"formula": "Sc4SeS5", "space_group": "C2/m", "property": "point defect", "of": {"defect": "Mg on Sc's site", "site": ["Sc", "4i", 0.495, 0, 0.7297]}, "method": {"name": "DD-RSH-CAM supercell at one k-point, with the atoms held where r²SCAN left them after a search in PBEsol, and corrected for its size", "program": "VASP 6.6.1, with our DFT code for the band gap and the permittivities, and pydefect 0.10.1 for the correction", "known_error": "Four deep acceptors' levels were 0.4 to 1.2 eV deeper than measured."}, "notes": ["Those differ slightly, which adds to the error of any difference between the runs, and can by itself fail a check.", "This Mg has no valence electron left to give once the defect's charge is −1, so at +1 the further holes are on the host's atoms. Only the nearest neighbours are listed, so longer bonds may be left out."], "caution": "Some of these results are doubtful; see the notes after them.", "structure": {"cell": {"a": 16.132, "b": 3.732, "c": 7.65, "beta": 105.49}, "sites": [["Sc", "4i", 0.1809, 0, 0.1175], ["Sc", "4i", 0.495, 0, 0.7297], ["Se", "2a", 0, 0, 0], ["S", "2c", 0, 0, 0.5], ["S", "4i", 0.3386, 0, 0.1343], ["S", "4i", 0.3379, 0, 0.674]], "relaxed_in": "r²SCAN", "starting_structure": "a calculated one from the Alexandria database"}, "values": {"host_band_gap_eV": 1.28, "stable_charges": [1, 0, -1], "further_charges_may_be_stable": true, "transition_levels": [{"charges": "+1/0", "above_valence_band_eV": 0.21, "below_conduction_band_eV": 1.07}, {"charges": "0/-1", "above_valence_band_eV": 0.35, "below_conduction_band_eV": 0.93}]}, "ground_state": {"method": "r²SCAN", "program": "our DFT code", "energy_above_hull_meV_per_atom": 95, "magnetic_order": "none"}, "notes_on_the_results": {"notes": ["Charges from +1 to −1 were calculated, in a supercell of 50 atoms whose images lie 9.8 Å apart. There, at one mean-value k-point, away from Γ, VASP relaxed eleven defect structures with PBEsol, and then, with r²SCAN, the best at each charge that the defect held. A relaxation stops, often at its first step in the second functional, once it is predicted to gain under 4 meV more in the first or 8 meV in the second, and that gain is counted. One that runs out of steps may have up to 50 meV left. The size correction (after Kumagai and Oba) uses a static permittivity of 14 to 21 by axis, from our DFT code's perturbation theory with r²SCAN. That functional gives this crystal a direct gap of only 0.44 eV, so the permittivity is a rough one, from a coarse k-mesh that avoids the points of high symmetry. Of two sites it is on the one that is lowest at a charge of −1, by 0.59 eV in PBEsol. Its other charges were started only there, and on another site its levels may differ.", "VASP then ran DD-RSH-CAM on three of the defect's structures and on the perfect cell, with the atoms held. Those are the states that were stable in r²SCAN or might become so, and the hybrid hasn't tested any other charge. The valence-band top is the perfect cell's highest level, moved by r²SCAN's step from its k-point to the true top, and the gap of 1.3 eV is DD-RSH-CAM's by our DFT code. DD-RSH-CAM's share of exact exchange falls from 100% at short range to 14% at long range, which is the inverse of the crystal's electronic permittivity, and is half way between at 0.4 Å.", "As the Fermi level rises through the gap, the defect's charge goes from +1 to 0, then −1. (+1/0) lies 0.21 eV above the valence-band top and 1.07 eV below the conduction-band bottom. (0/−1) lies 0.35 eV above the valence-band top and 0.93 eV below the conduction-band bottom.", "Counting from the valence-band top, the study from r²SCAN's energies, in HSE06's gap of 1.0 eV, has (0/−1) at 0.30 eV. That puts (0/−1) 0.69 eV below HSE06's conduction-band bottom. That study's energy at a charge of 0 isn't plain r²SCAN's, whose self-interaction tends to spread a carrier. The trapped hole's energy is taken from its orbital, as calculated in the same structure without that carrier.", "At a charge of −1, it has 4 S at 2.48 to 2.61 Å and 2 Se at 2.84 Å, where Sc had 4 S at 2.46 to 2.61 Å and 2 Se at 2.77 Å. At a charge of 0, with one unpaired electron and 58% of the atoms' spin on one S, it has 4 S at 2.51 to 2.57 Å and 2 Se at 2.85 Å, where Sc had 4 S at 2.46 to 2.61 Å and 2 Se at 2.77 Å. At a charge of +1, it has 4 S at 2.37 to 2.56 Å and 2 Se at 2.67 to 2.95 Å, where Sc had 4 S at 2.46 to 2.61 Å and 2 Se at 2.77 Å, and lies 0.4 Å off the site, and one S atom has moved 1.3 Å off its site, and two S have formed a bond of 2.12 Å.", "With self-interaction taken out, the study in r²SCAN traps a hole 0.30 eV from the valence-band top, at a charge of 0. Methods can differ by half an eV or more on such a carrier, even on one structure.", "No starting structure put a second hole into the first one's distortion, so a state with two may lie lower than any here, which would deepen its level or add one.", "The charge 0 is stable by only 0.07 eV, which is within this method's error, so it may not be stable at all.", "The remaining notes are on the crystal's structure and ground state.", "In r²SCAN, a gap as narrow as this crystal's is often half the real one, or less."]}, "run_times": {"this_property": ["Our DFT code, r²SCAN DFPT permittivity and Born charges with their ground state (10 atoms, 200 k-points, further k-points of its own for the field's response): 59 s on 16 vCPUs (AMD EPYC).", "Our DFT code, RPA@r²SCAN dielectric matrix at one q-point with its ground state (10 atoms, 3 k-points, 926 empty bands, 150 eV screening cutoff): 13 s on 16 vCPUs (AMD EPYC).", "Our DFT code, DD-RSH-CAM single point (10 atoms, 80 k-points): 1.8 min on 16 vCPUs (AMD EPYC).", "Our DFT code, DD-RSH-CAM's screened stand-in single point with band energies (10 atoms, 80 k-points, bands at 2 k-points): 2.9 min on 16 vCPUs (AMD EPYC).", "Our DFT code, r²SCAN single point (10 atoms, 36 k-points): 7 s on 4 vCPUs (AMD EPYC).", "Our DFT code, HSE06 single point with band energies (10 atoms, 80 k-points, bands at 2 k-points): 2.3 min on 16 vCPUs (AMD EPYC).", "Our DFT code, r²SCAN single point with band energies (10 atoms, 96 k-points, bands at 4 k-points): 12 s on 4 vCPUs (AMD EPYC).", "Our DFT code, r²SCAN DFPT permittivity and Born charges with their ground state (10 atoms, 36 k-points): 82 s on 16 vCPUs (AMD EPYC).", "Our DFT code, r²SCAN DFPT Γ-point phonons with their ground state (10 atoms, 36 k-points): 5.0 min on 16 vCPUs (AMD EPYC).", "pydefect, finite-size charge corrections, 21 runs: 2 to 5 s each on 4 vCPUs (AMD EPYC), summing to 60 s.", "Its runs, timed or not, include those on the perfect crystal, and the semilocal search for the defect's structures."]}}